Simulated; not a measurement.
{"formula": "CaAl2O(BO3)2", "space_group": "R-3c", "property": "refractive index and optical absorption", "method": {"name": "r²SCAN by independent particles, moved to HSE06's gap, without excitons, local fields, phonons or spin–orbit coupling", "program": "dft", "known_error": "In our tests on 54 crystals with direct gaps over 1.2 eV, it missed the refractive index measured below the gap by 3% on average, while Abbe numbers were about a quarter too high, and absorption near the edge was often only half the measured."}, "notes": ["The onsets share the error of HSE06's gap. In our tests on 19 crystals other than halides to which it gave over 6 eV, HSE06 missed the measured gap, mostly an edge of absorption, by 0.65 eV on average, and was usually too narrow.", "The remaining notes are on the crystal's structure and ground state.", "The gap in r²SCAN is typically 20 to 30% too narrow, by our tests."], "values": {"refractive_index_at_long_wavelengths": 1.53, "electronic_permittivity": 2.35, "refractive_index_at_589_nm": 1.54, "refractive_index_at_589_nm_by_polarisation": {"across c": 1.56, "along c": 1.51}, "birefringence_at_long_wavelengths": 0.044, "birefringence_at_589_nm": 0.046, "abbe_number": 72, "onset_of_direct_absorption_at_1_per_μm_eV": 6.87, "onset_above_band_gap_eV": 0.28, "onset_of_direct_absorption_at_10_per_μm_eV": 8.33, "direct_absorption_at_589_nm_per_μm": 0, "efficiency_of_an_ideal_solar_cell_0.5_μm_thick_by_direct_absorption_percent": 0.0}, "structure": {"cell": {"a": 4.821, "c": 46.664}, "sites": [["Ca", "6b", 0, 0, 0], ["Al", "12c", 0, 0, 0.2141], ["B", "12c", 0, 0, 0.1343], ["O", "6a", 0, 0, 0.25], ["O", "36f", 0.0316, 0.4033, 0.0314]], "relaxed_in": "r²SCAN", "starting_structure": "a calculated one from the Materials Project"}, "ground_state": {"method": "r²SCAN", "program": "dft", "energy_above_hull_meV_per_atom": 20, "magnetic_order": "none"}, "notes_on_the_results": {"notes": ["Every transition is moved up by 1.12 eV, which makes the least direct gap 6.59 eV, as in HSE06. That is also its band gap.", "The transition across r²SCAN's least direct gap, at Γ, is weak: its Kane energy 2|p|²/m is 0.52 eV, as a mean over polarisations (0.78 across c and 0.00 along c). That is summed over the 2 transitions within about 0.03 eV of the lowest. The first transition at that point whose mean Kane energy is 1 eV or more lies 1.01 eV higher.", "Some polarisation reaches 1 per μm at 6.73 eV, and at 8.15 eV all of them do, a spread of 1.42 eV. By axis, it is first reached at 6.73 eV across c and 8.15 eV along c.", "Up to 14 eV, the mean ε₂, smoothed, has peaks of 0.75 at 8.5 eV, 3.0 at 10.9 eV and 2.5 at 12.8 eV."]}, "run_times": {"this_property": ["HSE06 single point (24 atoms, 16 k-points): 14 s on 16 vCPUs (AMD EPYC).", "r²SCAN single point with independent-particle optics, 2 runs (24 atoms, 64 k-points): 12 s (1 k-point for the optics, 54 empty bands) and 3.1 min (79 empty bands) on 4 vCPUs (AMD EPYC).", "Together these used 17 vCPU-minutes."]}}